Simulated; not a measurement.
{"formula": "TaAu5", "space_group": "P4/mmm", "property": "plasma frequency and Fermi velocity", "method": {"name": "r²SCAN", "program": "The DFT code and BoltzTraP2 26.3.1", "known_error": "In our tests on 28 metals, its plasma frequencies missed the measured ones by 13% in the median and were mostly too high, most of all in the magnets Fe and FeSn, at 1.7 and 2.6 times the measured."}, "notes": ["BoltzTraP2 interpolated the bands from 459 irreducible k-points. The sums over the Fermi surface are at 300 K, without spin–orbit coupling. The plasma frequency is Drude's, unscreened. All electrons are taken to have one mean free path λ, which isn't calculated. Correlations that make electrons heavier are left out."], "structure": {"cell": {"a": 2.935, "c": 12.18}, "sites": [["Ta", "1a", 0, 0, 0], ["Au", "1d", 0.5, 0.5, 0.5], ["Au", "2g", 0, 0, 0.3322], ["Au", "2h", 0.5, 0.5, 0.1604]], "relaxed_in": "r²SCAN", "starting_structure": "a calculated one from the Alexandria database"}, "values": {"plasma_frequency_eV": 6.0, "rms_fermi_velocity_1e5_m_per_s": 7.25, "resistivity_times_mean_free_path_1e-16_ohm_m2": 11.0, "lowest_plasma_frequency_eV": 4.98, "highest_plasma_frequency_eV": 6.45, "resistivity_times_mean_free_path_along_best_axis_1e-16_ohm_m2": 9.39, "resistivity_times_mean_free_path_along_worst_axis_1e-16_ohm_m2": 16.8}, "ground_state": {"method": "r²SCAN", "program": "dft", "energy_above_hull_meV_per_atom": 4, "magnetic_order": "none"}, "notes_on_the_results": {"notes": ["The plasma frequency is 6.45 eV in the ab plane and 4.98 along c, with a root mean square of 6.00. On their own k-mesh, these sums have 0.46 states per eV and atom at the Fermi level.", "The resistivity times λ is 9.39 × 10⁻¹⁶ Ω m² in the ab plane and 16.8 along c, with a harmonic mean of 11.0."]}, "run_times": {"this_property": ["r²SCAN single point with band energies, 4 runs (6 atoms, 400 k-points): from 14 s (bands at 84 k-points) to 25 s (bands at 320 k-points) on 4 vCPUs (AMD EPYC), summing to 82 s.", "r²SCAN single point with band energies (6 atoms, 400 k-points, bands at 459 k-points): 8 s on 16 vCPUs (AMD EPYC).", "BoltzTraP2, band interpolation and Boltzmann transport, 3 runs (6 atoms, 7 bands): from 13 s (198 irreducible k-points) to 14 s (84 irreducible k-points) on 4 vCPUs (Intel Xeon), summing to 40 s.", "Together these used 10 vCPU-minutes."]}}